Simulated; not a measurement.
{"formula": "BaCuScTeS2", "space_group": "Cmcm", "property": "electric field gradients and quadrupole couplings", "method": {"name": "r²SCAN+rVV10", "program": "dft", "known_error": "In our tests on 74 crystals, 83 quadrupole couplings of various elements lay typically 10% from the measured ones, and within 25% four times in five, though small ones can be far off."}, "notes": ["The gradients are for atoms at rest. Vzz is the tensor's principal value of largest size. A coupling is the size of eQVzz/h, for the isotope's tabulated quadrupole moment Q (Stone, IAEA, INDC(NDS)-0833, 2021).", "Spin–orbit coupling is left out, which can move the gradients at and beside Te. In our tests it moved some heavy elements' by next to nothing, and Bi's in Bi₂Se₃ by over half.", "The remaining notes are on the crystal's structure and ground state.", "r²SCAN+rVV10 puts Cu's and Ag's filled d levels too high, so such a compound's gap is typically 0.6 to 1.1 eV too narrow, and can close."], "caution": "Some of these results are doubtful; see the notes after them.", "structure": {"cell": {"a": 3.984, "b": 14.311, "c": 10.481}, "sites": [["Ba", "4c", 0, 0.2195, 0.25], ["Cu", "4c", 0, 0.5264, 0.25], ["Sc", "4a", 0, 0, 0], ["Te", "4c", 0, 0.9121, 0.25], ["S", "8f", 0, 0.387, 0.5656]], "relaxed_in": "r²SCAN+rVV10", "starting_structure": "a calculated one from the Open Quantum Materials Database"}, "values": {"sites": {"Ba": {"Vzz_1e21_V_per_m2": 3.78, "asymmetry": 0.46, "isotope": "137Ba", "quadrupole_coupling_size_MHz": 21.6, "highest_NQR_line_MHz": 11.2}, "Cu": {"Vzz_1e21_V_per_m2": 2.39, "asymmetry": 0.54, "Vzz_axis": "along a", "isotope": "63Cu", "quadrupole_coupling_size_MHz": 12.7, "highest_NQR_line_MHz": 6.67}, "Sc": {"Vzz_1e21_V_per_m2": 1.21, "asymmetry": 0.89, "isotope": "45Sc", "quadrupole_coupling_size_MHz": 6.41, "highest_NQR_line_MHz": 1.26}, "Te": {"Vzz_1e21_V_per_m2": 6.15, "asymmetry": 0.61}, "S": {"Vzz_1e21_V_per_m2": 3.18, "asymmetry": 0.76, "isotope": "33S", "quadrupole_coupling_size_MHz": 5.33, "highest_NQR_line_MHz": 2.91}}}, "ground_state": {"method": "r²SCAN+rVV10", "program": "dft", "energy_above_hull_meV_per_atom": 86, "magnetic_order": "none"}, "notes_on_the_results": {"notes": ["By Löwdin's projections, Cu's d orbitals hold 9.77 electrons, and dxy + dx²−y² − (dxz + dyz)/2 − dz² is −0.02, with z along the axis of Vzz. These counts move charge from anions to cations, so they compare only between sites with like neighbours, and to about 0.03 electron. A positive imbalance makes Vzz more positive, but uneven p orbitals, which aren't counted, often outweigh it.", "Where the asymmetry is near 1, Vzz's sign and axis say little."]}, "run_times": {"this_property": ["r²SCAN+rVV10 single point with electric field gradients (12 atoms, 144 k-points): 26 s on 4 vCPUs (AMD EPYC).", "r²SCAN+rVV10 single point (12 atoms, 144 k-points): 36 s on 4 vCPUs (AMD EPYC).", "Together these used 4.1 vCPU-minutes."]}}